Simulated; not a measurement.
{"formula": "AcAlOsO6", "space_group": "P312", "property": "electric field gradients and quadrupole couplings", "method": {"name": "r²SCAN", "program": "dft", "known_error": "These runs use the DFT code's usual PAW data, as the ground state did."}, "notes": ["The gradients are for atoms at rest. Vzz is the tensor's principal value of largest size. A coupling is the size of eQVzz/h, for the isotope's tabulated quadrupole moment Q (Stone, IAEA, INDC(NDS)-0833, 2021).", "Spin–orbit coupling is left out, which can move the gradients at and beside Os. In our tests it moved some heavy elements' by next to nothing, and Bi's in Bi₂Se₃ by over half.", "We haven't compared a gradient at Ac and Os with measurement, so the known error doesn't cover it.", "The gradient at Os depends on how its open d shell is filled, which spin–orbit coupling, left out here, can change. In our tests on four salts of Fe with nearly degenerate d orbitals, the splittings were mostly 1.6 to 3 times too large.", "The remaining notes are on the crystal's structure and ground state.", "The magnetic orders were compared without spin–orbit coupling, which is strong on Os, and can change which is lowest.", "r²SCAN can choose the wrong magnetic order, or give one to a crystal that really has none."], "caution": "The crystal's structure or ground state is in some doubt; see the notes after the results.", "structure": {"cell": {"a": 5.09, "c": 5.349}, "sites": [["Al", "1a", 0, 0, 0], ["Ac", "1d", "1/3", "2/3", 0.5], ["Os", "1e", "2/3", "1/3", 0], ["O", "6l", 0.331, 0.0511, 0.7996]], "relaxed_in": "r²SCAN", "starting_structure": "a calculated one from the Alexandria database"}, "values": {"sites": {"Al": {"Vzz_1e21_V_per_m2": -1.4, "asymmetry": 0.04, "isotope": "27Al", "quadrupole_coupling_size_MHz": 4.95, "highest_NQR_line_MHz": 1.48}, "Ac": {"Vzz_1e21_V_per_m2": -20.2, "asymmetry": 0.53}, "Os": {"Vzz_1e21_V_per_m2": -24.2, "asymmetry": 0.2, "Vzz_axis": "at 86° to its shortest bond (to O)", "isotope": "189Os", "quadrupole_coupling_size_MHz": 504, "highest_NQR_line_MHz": 253}, "O": {"Vzz_1e21_V_per_m2": 6.35, "asymmetry": 0.47, "isotope": "17O", "quadrupole_coupling_size_MHz": 3.93, "highest_NQR_line_MHz": 1.13}}}, "ground_state": {"method": "r²SCAN", "program": "dft", "energy_above_hull_meV_per_atom": 20, "magnetic_order": "antiferromagnetic"}, "notes_on_the_results": {"notes": ["By Löwdin's projections in the DFT code, Os's d orbitals hold 5.56 electrons, and dxy + dx²−y² − (dxz + dyz)/2 − dz² is −0.36, with z along the axis of Vzz. These counts move charge from anions to cations, so they compare only between sites with like neighbours, and to about 0.03 electron. A positive imbalance makes Vzz more positive, but uneven p orbitals, which aren't counted, often outweigh it.", "The gradients are those of the magnetic state, whose order, uneven filling of the orbitals or slight distortion can give a site a gradient or an asymmetry that the structure's symmetry forbids. Where it makes a site's atoms differ, the largest is given. Vzz runs from +4.59 to +6.35 at O. An NQR line leaves out the hyperfine field of that order, which would split it.", "The remaining notes are on the crystal's structure and ground state.", "In its magnetic order, a distortion strains the crystal by up to 2.4% and shifts atoms by up to 0.07 Å, which is averaged out in the structure that is given.", "The ground state's band edges weren't searched for again with spin–orbit coupling, so its gap with that may be too wide.", "Without a U, the gap in r²SCAN of a compound with moments on an open d shell can be several times too narrow."]}, "run_times": {"this_property": ["r²SCAN single point with electric field gradients (36 atoms, 98 k-points, spin-polarised): 4.8 min on 16 vCPUs (Intel Xeon).", "r²SCAN single point (36 atoms, 98 k-points, spin-polarised): 40 s on 16 vCPUs (AMD EPYC).", "Together these used 87 vCPU-minutes."]}}